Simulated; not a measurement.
{"formula": "TlBi2CuS4", "space_group": "Cmcm", "property": "orbital make-up of the electronic states", "method": {"name": "r²SCAN+rVV10, with Löwdin's projections of the states", "program": "our DFT code", "known_error": "In our tests on 61 crystals, our DFT code and VASP agreed within 0.05 eV on a centre and 1 point on a share nine times in ten, but another choice of orbitals often changes a share by 10 to 60% of itself, and typically moves a centre by 0.1 eV, or by 0.3 for an early metal's d and 0.7 for a metal's p."}, "notes": ["Our DFT code projects the states on free atoms' orbitals, made orthogonal by Löwdin's method, and our own script averages over energy, so counts and shares are approximate.", "A shell's centre is the mean energy of the middle 80% of its filled states, over all its element's atoms, and its marks are the means around their 10% and 90% points. Its count includes its share of the bonds, so a formally empty shell has one too.", "Energies are from the valence-band top, and states are counted down to −12 eV, or −17 for Tl 6s, Tl 6p, Bi 6s, Bi 6p and S 3p. A shell may have gaps between its marks, so its centre is a mean and needn't be a level. Weight in a distant band can pull a mark far out, and the centre too.", "The shares of the highest filled and the lowest empty state are means over any states that are degenerate with them. Those within 0.3 eV can differ, since a flatter band nearby can outweigh that state.", "The rest of the states lies in shells that aren't named, such as most elements' outer s, or in no orbital, as between the atoms. Most metals' empty p shells aren't projected on, so their neighbours' counts and shares take in part of that weight.", "These states are calculated without spin–orbit coupling, which would split Bi 6p and Tl 6p, and could mix or swap the make-up of the band edges.", "The remaining notes are on the crystal's structure and ground state.", "The ground state's two gaps alone don't show whether spin–orbit coupling has inverted the bands.", "r²SCAN+rVV10 puts Cu's and Ag's filled d levels too high, so such a compound's gap is typically 0.6 to 1.1 eV too narrow, and can close.", "With spin–orbit coupling a gap in r²SCAN+rVV10 is usually too narrow, unless the bands are inverted, so it needn't be nearer the real one than the gap without."], "structure": {"cell": {"a": 4.017, "b": 13.587, "c": 14.105}, "sites": [["Tl", "4c", 0, 0.1056, 0.25], ["Bi", "8f", 0, 0.3648, 0.0596], ["Cu", "4c", 0, 0.844, 0.25], ["S", "4a", 0, 0, 0], ["S", "4c", 0, 0.4267, 0.25], ["S", "8f", 0, 0.265, 0.6152]], "relaxed_in": "r²SCAN+rVV10", "starting_structure": "a calculated one from the Alexandria database"}, "values": {"filled_shells": {"Tl 6s": {"electrons_per_atom": 1.9, "centre_eV": -4.63, "lower_mark_eV": -6.1, "upper_mark_eV": -1.6}, "Tl 6p": {"electrons_per_atom": 0.9, "centre_eV": null, "lower_mark_eV": null, "upper_mark_eV": -1.3}, "Bi 6s": {"electrons_per_atom": 2.0, "centre_eV": -10.6, "lower_mark_eV": -14.3, "upper_mark_eV": -3.5}, "Bi 6p": {"electrons_per_atom": 2.2, "centre_eV": null, "lower_mark_eV": null, "upper_mark_eV": -2.0}, "Cu 3d": {"electrons_per_atom": 9.7, "centre_eV": -1.75, "lower_mark_eV": -3.6, "upper_mark_eV": -0.6}, "S 3p": {"electrons_per_atom": 4.7, "centre_eV": -3.1, "lower_mark_eV": -5.8, "upper_mark_eV": -0.9}}, "shares_within_0.3_eV_of_the_valence_band_top_percent": {"S 3p": 45, "Cu 3d": 44, "Tl 6s": 2, "Bi 6p": 2, "Tl 6p": 1, "Bi 6s": 1, "the rest": 4}, "shares_within_0.3_eV_of_the_conduction_band_bottom_percent": {"Bi 6p": 62, "S 3p": 8, "Tl 6p": 7, "Cu 3d": 1, "Bi 6s": 1, "the rest": 20}, "shares_of_the_highest_filled_state_percent": {"S 3p": 48, "Cu 3d": 37, "Tl 6s": 5, "Bi 6s": 2, "Bi 6p": 2, "the rest": 6}, "shares_of_the_lowest_empty_state_percent": {"Bi 6p": 63, "Tl 6p": 9, "S 3p": 2, "Cu 3d": 2, "Bi 6s": 1, "the rest": 22}}, "ground_state": {"method": "r²SCAN+rVV10", "program": "our DFT code", "energy_above_hull_meV_per_atom": 14, "magnetic_order": "none"}, "notes_on_the_results": {"notes": ["Part of Tl 6p lies far down, among the s bands, which pull its lower mark down to −13.8 eV, and can pull its centre too, which comes out at −5.17 eV, so neither is given as a value.", "Part of Bi 6p lies far down, among the s bands, which pull its lower mark down to −12.9 eV, and can pull its centre too, which comes out at −5.09 eV, so neither is given as a value."]}, "run_times": {"this_property": ["Our DFT code, r²SCAN+rVV10 single point with density of states (16 atoms, 192 k-points, 900-point k-mesh for the density of states): 76 s on 16 vCPUs (Intel Xeon)."]}}